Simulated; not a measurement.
{"formula": "KAgBeF5", "space_group": "C2/c", "property": "magnetic ground state among collinear orders", "method": {"name": "r²SCAN", "program": "dft", "known_error": "On insulators without a U in our tests, it told rightly whether a magnet has a net moment or is an antiferromagnet in 124 of 135, missed measured ordered moments by 0.4 μB on average, and gave an order to 9 of 22 that really have none. Its competing phases and elements may have used any of our builds. Put on one zero, their energies agreed within 0.13 meV per atom in nine of ten, but about one magnetic run in fifty ended in another state."}, "notes": ["The moments are spins alone, and a site's is that within a sphere whose radius is about 0.4 of its atom's shortest bond.", "A label such as F3 counts that element's sites, in the structure's order."], "caution": "Some of these results are doubtful; see the notes after them.", "structure": {"cell": {"a": 6.881, "b": 9.857, "c": 7.521, "beta": 115.95}, "sites": [["K", "4e", 0, 0.3363, 0.25], ["Ag", "4a", 0, 0, 0], ["Be", "4e", 0, 0.6771, 0.25], ["F", "4e", 0, 0.0766, 0.25], ["F", "8f", 0.0961, 0.2387, 0.6368], ["F", "8f", 0.1745, 0.424, 0.9049]], "relaxed_in": "r²SCAN", "starting_structure": "a calculated one from the Alexandria database"}, "values": {"magnetic_order": "antiferromagnetic", "kind_of_order_is_decided_in_this_method": true, "net_moment_μB_per_formula_unit": 0.0, "site_moments_μB": {"Ag": [0.5, -0.5], "F3": [0.06, -0.06]}, "list_of_orders": [{"order": "the ground state's order (spins opposed in all of the Ag–Ag pairs at 3.83 Å and none at 5.95 Å)", "energy_meV_per_magnetic_atom": -92}, {"order": "spins opposed in all of the Ag–Ag pairs at 3.83 Å and all at 5.95 Å", "energy_meV_per_magnetic_atom": -92}, {"order": "spins opposed in all of the Ag–Ag pairs at 3.83 Å and half at 5.95 Å", "energy_meV_per_magnetic_atom": -92}, {"order": "spins opposed in half of the Ag–Ag pairs at 3.83 Å and none at 5.95 Å", "energy_meV_per_magnetic_atom": -42}, {"order": "parallel spins (0.1 μB on Ag)", "energy_meV_per_magnetic_atom": 0}]}, "ground_state": {"method": "r²SCAN", "program": "dft", "energy_above_hull_meV_per_atom": 27}, "notes_on_the_results": {"notes": ["By their coarse meshes of k-points, the list's energies can be several meV off.", "Spins are opposed in all of the Ag–Ag pairs at 3.76 Å. The spins form alternating (001) layers, 3.4 Å apart.", "This is the lowest state found from 11 collinear starts. The list's distances and energies, per Ag, are from rougher runs with fewer k-points, on the structure to which parallel spins first relaxed. With the two compared states relaxed and with the full k-points, this state lies 59 meV per Ag below parallel spins. The list leaves out further states, from −42 up. In the list, the state at 0 is a metal.", "Parallel spins gain 45 meV per Ag over the state without moments, to which they first led, when they are relaxed from the opposed order's symmetrised structure and larger moments. That shifts atoms by up to 0.25 Å, and the gain includes any tilts or other moves that come with it. The comparison of the orders is with that state.", "Without a U, the gap in r²SCAN of a compound with moments on an open d shell can be several times too narrow."]}}